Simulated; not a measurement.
{"formula": "K3Tl2NpS6", "space_group": "C2/m", "property": "relaxed structure and formation energy", "method": {"name": "r²SCAN+rVV10", "program": "dft", "known_error": "On compounds of Pa to Cm in our tests, with or without rVV10, it missed over 50 measured formation enthalpies by 0.07 to 0.08 eV per atom and 147 volumes by 2.2% on average."}, "notes": ["A learned potential took the relaxation's first steps, and DFT finished it. No distortion of lower symmetry was looked for, except any that an order of spins or orbitals brings, so the crystal may be unstable against one.", "The values with spin–orbit coupling rest on a further run, with no atom moved and the spins started along c. All the others leave it out. With Pa to Cm we haven't tested the coupling's effect on the formation energy against measurement, and it can differ much between functionals and between programs.", "The hull is built from a list of measured and predicted phases of these elements, in the same method. Most of those were relaxed by a learned potential and then loosely by DFT, which in a few left the potential's cell as it was.", "In our tests the cohesive energies of Th to Cm missed by up to 1 eV per atom.", "Without spin–orbit coupling, which lowers free atoms of Tl, Pb, Bi and Po, the cohesive energy is too high.", "The states at the Fermi level are averaged over about 0.1 eV.", "A label such as K1 counts that element's sites, in the structure's order.", "The formation energy is relative to bcc K, hcp Tl, α-Np and orthorhombic S₈.", "Our list of phases has no other structure of this formula, so none was compared.", "A partly filled 5f shell has several states in r²SCAN, and a calculation can end in one that is up to 0.1 eV per atom above the lowest, with another gap and another ranking of the magnetic orders.", "The moments on neptunium are the spins alone, without the orbital moment, which opposes the spin and is usually as large or larger. The real moments on neptunium, and their order, may be quite different, or they may vanish.", "Neptunium has no stable isotope, so this crystal is radioactive.", "r²SCAN+rVV10 can give a metal moments that are too large, or that the real one lacks, and can choose the wrong order."], "caution": "Some of these results are doubtful; see the notes after them.", "values": {"formation_energy_eV_per_atom": -1.14, "energy_above_hull_meV_per_atom": 70, "cohesive_energy_eV_per_atom": 3.71, "band_gap_eV": 0.0, "states_at_fermi_level_per_eV_per_atom": 0.43, "unenhanced_sommerfeld_coefficient_mJ_per_K2_per_mol_of_atoms": 1.0, "density_g_per_cm3": 5.08, "volume_Å3_per_atom": 26.05, "magnetic_order": "antiferromagnetic", "kind_of_order_is_decided_in_this_method": false, "net_moment_μB_per_formula_unit": 0.0, "formation_energy_with_spin_orbit_eV_per_atom": -1.122, "band_gap_with_spin_orbit_eV": 0.0, "states_at_fermi_level_with_spin_orbit_per_eV_per_atom": 0.42, "dimensions_of_bonding": 3, "is_polar": false, "nearest_neighbours_Å": {"Np–S": 2.71, "Tl–S": 2.83, "K–S": 3.14}, "neighbours": {"K1": "6 S (4 at 3.14 and 2 at 3.23 Å) [KS₆ octahedron, angles 77 to 103°]", "K2": "6 S (2 at 3.14, 2 at 3.17 and 2 at 3.19 Å) [KS₆ octahedron, angles 76 to 102°]", "Tl": "6 S (2 at 2.83 and 4 at 2.84 Å) [TlS₆ octahedron, angles 83 to 94°]", "Np": "6 S (4 at 2.71 and 2 at 2.72 Å) [NpS₆ octahedron]", "S1": "1 Np at 2.72 Å, 2 Tl at 2.84 Å and 3 K (2 at 3.17 and 1 at 3.23 Å)", "S2": "1 Np at 2.71 Å, 2 Tl at 2.83 and 2.84 Å and 3 K (2 at 3.14 and 1 at 3.19 Å)"}, "shortest_distances_of_other_pairs_Å": {"K–K": 3.99}, "lowest_mixture_of_other_formulas": [{"formula": "KTlS2", "space_group": "I4/mcm", "share_of_atoms": 0.476, "formation_energy_eV_per_atom": -0.794, "structure_is_by_analogy": true}, {"formula": "K2NpS3", "space_group": "C2/m", "share_of_atoms": 0.381, "formation_energy_eV_per_atom": -1.769, "structure_is_from": "Alexandria"}, {"formula": "Tl4NpS4", "space_group": "C2/m", "share_of_atoms": 0.107, "formation_energy_eV_per_atom": -0.96, "structure_is_from": "Alexandria"}, {"formula": "KNp2S6", "space_group": "Immm", "share_of_atoms": 0.036, "formation_energy_eV_per_atom": -1.556, "structure_is_by_analogy": true}], "energy_above_that_mixture_meV_per_atom": 70}, "structure": {"cell": {"a": 7.042, "b": 12.202, "c": 7.639, "beta": 107.76}, "sites": [["K", "2a", 0, 0, 0], ["K", "4g", 0, 0.3268, 0], ["Tl", "4h", 0, 0.1655, 0.5], ["Np", "2d", 0, 0.5, 0.5], ["S", "4i", 0.2508, 0, 0.7102], ["S", "8j", 0.2293, 0.3399, 0.7071]], "relaxed_in": "r²SCAN+rVV10", "before_relaxation": {"source": "a calculated one from the Alexandria database", "space_group": "C2/m", "cell": {"a": 7.623, "b": 13.046, "c": 7.449, "beta": 110.26}, "sites": [["K", "2a", 0, 0, 0], ["K", "4g", 0, 0.3225, 0], ["Tl", "4h", 0, 0.165, 0.5], ["Np", "2d", 0, 0.5, 0.5], ["S", "4i", 0.2981, 0, 0.7045], ["S", "8j", 0.2067, 0.3608, 0.7056]]}}, "notes_on_the_results": {"notes": ["Through its 6 S, Tl shares edges with 3 Tl and 3 Np. Through its 6 S, Np shares edges with 6 Tl. That count leaves out K.", "The magnetic order is undecided, since the lowest states are too close to rank with confidence.", "Its Fermi level lies about 0.4 eV above a gap of about 0.4 eV, with 2 electrons between them for every 24 atoms. r²SCAN puts the filled 5f levels of neptunium too high and the empty ones too low, which can close a gap."]}, "run_times": {"relaxation_and_ground_state": ["The learned potential PET-OMat, first guess at the structure, which DFT may not use (12 atoms): 7 s on 4 vCPUs (AMD EPYC).", "r²SCAN+rVV10 single point, 5 runs (12 atoms): from 18 s (36 k-points, light settings) to 2.9 min (40 k-points, spin-polarised, light settings) on 4 vCPUs (Intel Xeon), summing to 9.2 min.", "r²SCAN+rVV10 single point, 45 runs: from 19 s (24 atoms, 18 k-points, spin-polarised, light settings) to 4.8 min (24 atoms, 48 k-points, spin-polarised, light settings) on 16 vCPUs, summing to 66 min.", "r²SCAN+rVV10 relaxation, 9 runs (spin-polarised): from 92 s (12 atoms, 5×5×5 k-mesh, 2 steps) to 33 min (24 atoms, 60 k-points, 14 steps) on 16 vCPUs (Intel Xeon), summing to 70 min.", "r²SCAN+rVV10 relaxation (24 atoms, 75 k-points, spin-polarised, 16 steps): 39 min on 32 vCPUs (Intel Xeon).", "r²SCAN+rVV10 relaxation, with its SCF unconverged (24 atoms, 75 k-points, spin-polarised): 6.0 min on 16 vCPUs (Intel Xeon).", "r²SCAN+rVV10 single point with band energies (24 atoms, 147 k-points, bands at 114 k-points, spin-polarised): 4.6 min on 16 vCPUs (Intel Xeon).", "r²SCAN+rVV10 single point with density of states (24 atoms, 32 k-points, 256-point k-mesh for the density of states, spin-polarised): 3.2 min on 16 vCPUs (Intel Xeon).", "r²SCAN+rVV10+SOC single point with density of states (24 atoms, 32 k-points, 256-point k-mesh for the density of states): 22 min on 16 vCPUs (Intel Xeon).", "Together these used 67 vCPU-hours."]}}